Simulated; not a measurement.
{"formula": "SrGeO3", "space_group": "Pm-3m", "property": "electric field gradients and quadrupole couplings", "method": {"name": "r²SCAN", "program": "dft", "known_error": "In our tests on 74 crystals, 83 quadrupole couplings of various elements lay typically 10% from the measured ones, and within 25% four times in five, though small ones can be far off."}, "notes": ["The gradients are for atoms at rest. Vzz is the tensor's principal value of largest size. A coupling is the size of eQVzz/h, for the isotope's tabulated quadrupole moment Q (Stone, IAEA, INDC(NDS)-0833, 2021).", "The remaining notes are on the crystal's structure and ground state.", "The measured crystal that matches it was made under high pressure, and may be only metastable at normal pressure.", "A real form can lie above another if it is made at high pressure or temperature. DFT can also misrank two forms, as r²SCAN puts rutile above anatase, and hcp Co above bcc."], "caution": "The crystal's structure or ground state is in some doubt; see the notes after the results.", "values": {"sites": {"Sr": {"Vzz_1e21_V_per_m2": 0.0}, "Ge": {"Vzz_1e21_V_per_m2": 0.0}, "O": {"Vzz_1e21_V_per_m2": 13.0, "asymmetry": 0.0, "Vzz_axis": "along ⟨100⟩ (towards a neighbouring Ge)", "isotope": "17O", "quadrupole_coupling_size_MHz": 8.06, "highest_NQR_line_MHz": 2.42}}}, "structure": {"cell": {"a": 3.803}, "sites": [["Sr", "1a", 0, 0, 0], ["Ge", "1b", 0.5, 0.5, 0.5], ["O", "3c", 0, 0.5, 0.5]], "relaxed_in": "r²SCAN", "starting_structure": "a measured one from the Crystallography Open Database"}, "ground_state": {"method": "r²SCAN", "program": "dft", "energy_above_hull_meV_per_atom": 84, "magnetic_order": "none"}, "notes_on_the_results": {"notes": ["By Löwdin's projections, O's p orbital along the axis of Vzz holds 1.48 electrons, and the two across it 1.79 each on average. These counts move charge from anions to cations, so they compare only between sites with like neighbours, and to about 0.03 electron. They can explain a change of tens of percent in a gradient, but no smaller one.", "The remaining notes are on the crystal's structure and ground state.", "The crystal lies 84 meV per atom above another structure of this formula, a measured one (COD 1530475) in space group P-1.", "At its size, the gap in r²SCAN is typically 20 to 40% too narrow, by our tests, and can be under half the real one."]}, "run_times": {"this_property": ["r²SCAN single point with electric field gradients (5 atoms, 686 k-points): 2 s on 4 vCPUs (AMD EPYC).", "r²SCAN single point (5 atoms, 686 k-points): 2 s on 4 vCPUs (Intel Xeon).", "Together these used 16 vCPU-seconds."]}}